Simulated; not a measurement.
{"case": "Se in place of Ge at the interface of NiGe(001) on Ge(001)", "method": "The results below are calculated by density functional theory, and not measured. Each follows the name of its functional. The learned potential PET-MAD relaxed 308 starting structures. From its lowest, undistorted sites and displacements of the best, r²SCAN in our DFT code (PAW, 500 eV, Gaussian smearing of 0.1 eV) relaxed 31 to 0.02 eV/Å on a shifted 3×2 k-mesh, and gave the listed sites' values on 5×4. The slab has a dipole correction. Its two ends are held, at the distance that PET-MAD's relaxation or else the clean cell gave, unless r²SCAN's stress across it was over 0.3 GPa and so reset that. HSE06, also in our DFT code, ran on the whole cell at r²SCAN's structures. Its value is its difference from r²SCAN on 2×2, added to r²SCAN's. Taking that on 2×2 with another shift instead moves the energies and shifts that are given by up to 0.09 eV. For 4 of HSE06's sites our DFT code warned that a state with a gap or unpaired electrons might lie lower, which wasn't pursued. Band edges are the bulk crystal's in the same functional, placed in the cell by the potential at its atoms. A site has spin only where a moment is given. Nothing has spin–orbit coupling.", "check_against_measurements": "This method failed its check against measurements: r²SCAN missed 14 segregation and partition energies at silicides and germanides by 0.46 eV (root mean square), against 0.28 eV for guessing zero, though nearly all of those rest on one study each and about half weren't at equilibrium. Its shifts at the lowest site missed 22 measured changes in the effective barrier, mostly at unknown densities of dopant, by 0.26 eV, against 0.29 eV for guessing no change, and had the right sign for only 11 of the 15 that were 0.1 eV or more. No measurement tested the segregation energy from the semiconductor's interior, which site is lowest, the barriers themselves, or any value in HSE06 or at the lower density.", "numerical_checks": "In 24 cases at contacts, r²SCAN single points in VASP came within 0.08 eV of our DFT code's for one segregation energy each and any shift, and a finer k-mesh moved those by up to 0.04 eV. A longer search found no lower site for that energy but for a form of Se in Si that only a dense sheet can take. A slab thinner by a fifth moved four dopants' energies at one contact by up to 0.07 eV from the semiconductor's interior and 0.13 eV from the metal's.", "limits": "This is one ordered interface at 0 K, with one dopant atom in each cell. It has no steps, dislocations, vacancies, clusters or second phases, which can dominate a real sample, and nothing tests whether so much of the dopant would dissolve.", "interface": "Calculated figures here are r²SCAN's, unless another method is named. NiGe (MnP type, space group Pnma, with a = 5.31, b = 3.45 and c = 5.80 Å before straining) is laid with its (001) face on Ge(001), and its [2 1 0] direction along the semiconductor's [0 1 0]. The semiconductor has r²SCAN's own lattice, and the contact is strained to fit it, by +1.7% along that direction and +3.8% across it, with a shear strain of 0.8%. That leaves it under a mean tension of 3.8 GPa, which a relaxed film lacks. That stress lowers a dopant's energy inside the contact by about 0.12 eV for each 5 Å³ that it adds, and does the opposite for one that shrinks the crystal. This orientation was picked because it fits a small cell, and needn't be the one in which a real film grows. The Ge ends in a plane of 5 Ge (a whole one has 6), with 1 bond between those atoms. The next plane has 1 Ni, and the one over it 1 Ge. At the interface, 1 Ni lies off the contact's own sites, and is counted with it. The bonds from the semiconductor to the contact, up to 1.2 times the sum of the covalent radii, are 7 Ge–Ni of 2.35 to 2.53 Å and 5 Ge–Ge of 2.43 to 2.80 Å. The slab has 30 Å of the semiconductor under 17 Å of the contact. The contact's far face is held on the strained crystal's sites, and is bare. Hydrogen closes every bond of the semiconductor's far face. In r²SCAN the Fermi level lies in or close to the valence band, so carriers bend the bands, by 0.06 eV between a depth of 8 Å and where the barrier is read. A test of whether the clean slab would keep a magnetic moment gave no result. The learned potential PET-MAD searched over where each crystal ends and how the two lie, with single atoms of Ni and Ge added or removed, and r²SCAN relaxed 10 of its lowest structures. The lowest of those was taken. Short anneals with that potential then found no lower arrangement of the same atoms. The search may have missed a lower structure, and kept only abrupt ones, so any mixing or further reaction of the two crystals is left out. The structure wasn't compared with a measured one.", "definitions": "The segregation energy is that of the cell with Se on the lowest site found at the interface, less that with it on the lowest found in one side's interior, both in place of Ge. It is negative where the dopant prefers the interface, which reaches from about 3.7 Å under the boundary to 3.6 Å over it. The boundary is the height at which Ge, below, meets NiGe. The energies in sites count from that lowest site at the interface. Every cell is neutral and has one dopant, so in an interior too the dopants form a sheet. Its carriers can pass to the other side, 1 to 2 nm away, so that reference isn't a bulk crystal's at a set Fermi level. The shift is the doped cell's barrier for electrons less the clean cell's, from the electrostatic potential at the deep atoms of each side, so that it includes any band bending in the first 1 to 2 nm. The barrier for holes changes by as much the other way. A barrier lies between the Fermi level and a band edge of bulk Ge, and is negative where the Fermi level is in that band. Se was also tried in place of Ni or as an interstitial, with DFT only where the potential put that near the lowest. Sites that replace different atoms are compared at the chemical potentials that the crystals Ge and NiGe set.", "warnings": ["HSE06 had a coarse k-mesh here, on which other contacts' shifts were up to about 0.1 eV off.", "In r²SCAN the fit leaves NiGe under a mean tension of 3.8 GPa, which can move a misfitting dopant's energy there by tenths of an eV from a relaxed film's.", "There is no value at a lower density, so how far the results are from a lone dopant's is untested.", "Some of these results are doubtful; see the notes after them."], "dopant_density_in_1e14_per_cm2": 1.03, "segregation_energy_eV": {"from the interior of Ge": {"r2SCAN": -2.0, "HSE06": -2.2}, "from the interior of NiGe": {"r2SCAN": -0.96, "HSE06": -1.19}}, "electron_barrier_shift_eV": {"r2SCAN": -0.13, "HSE06": -0.23}, "lowest_site_at_the_interface": {"relaxed_in": "r2SCAN", "place": "the first atomic layer of Ge", "sort": "in place of Ge", "height_over_the_boundary_A": -0.4, "neighbours": "1 Ni at 2.39 Å and 3 Ge at 2.54 to 2.64 Å", "replaces_atom": 138}, "partition_energy_eV": {"inside NiGe less inside Ge": {"r2SCAN": -1.04, "HSE06": -1.01}}, "barriers_eV": {"r2SCAN": {"clean": {"for electrons": 0.38, "for holes": -0.03}, "doped": {"for electrons": 0.25, "for holes": 0.1}}, "HSE06": {"clean": {"for electrons": 0.73, "for holes": 0.01}, "doped": {"for electrons": 0.5, "for holes": 0.24}}}, "sites": [{"relaxed_in": "r2SCAN", "place": "the interior of Ge", "sort": "in place of Ge", "height_over_the_boundary_A": -15.8, "neighbours": "4 Ge at 2.62 Å", "replaces_atom": 58, "counts_as_the_interface": false, "energy_eV": {"r2SCAN": 2.0, "HSE06": 2.2}, "raises_the_upper_ends_levels_against_the_lowers_by_eV": {"r2SCAN": 0.6}}, {"relaxed_in": "r2SCAN", "place": "the seventh atomic layer of Ge", "sort": "in place of Ge", "height_over_the_boundary_A": -8.7, "neighbours": "4 Ge at 2.59 to 2.64 Å", "replaces_atom": 81, "counts_as_the_interface": false, "energy_eV": {"r2SCAN": 1.74}, "raises_the_upper_ends_levels_against_the_lowers_by_eV": {"r2SCAN": 0.5}}, {"relaxed_in": "r2SCAN", "place": "the third atomic layer of Ge", "sort": "in place of Ge", "height_over_the_boundary_A": -3.1, "neighbours": "3 Ge at 2.49 to 2.62 Å", "replaces_atom": 112, "counts_as_the_interface": true, "energy_eV": {"r2SCAN": 0.58, "HSE06": 0.62}, "electron_barrier_shift_eV": {"r2SCAN": -0.18, "HSE06": -0.29}}, {"relaxed_in": "r2SCAN", "place": "the first atomic layer of Ge", "sort": "in place of Ge", "height_over_the_boundary_A": -0.4, "neighbours": "1 Ni at 2.39 Å and 3 Ge at 2.54 to 2.64 Å", "replaces_atom": 138, "counts_as_the_interface": true, "energy_eV": {"r2SCAN": 0.0, "HSE06": 0.0}, "electron_barrier_shift_eV": {"r2SCAN": -0.13, "HSE06": -0.23}}, {"relaxed_in": "r2SCAN", "place": "the first atomic layer of Ge", "sort": "in place of Ge", "height_over_the_boundary_A": -0.2, "neighbours": "2 Ge at 2.44 to 2.64 Å and 1 Ni at 2.57 Å", "replaces_atom": 114, "counts_as_the_interface": true, "energy_eV": {"r2SCAN": 0.11}, "electron_barrier_shift_eV": {"r2SCAN": -0.01}}, {"relaxed_in": "r2SCAN", "place": "the second atomic layer of NiGe", "sort": "in place of Ge", "height_over_the_boundary_A": 0.4, "neighbours": "3 Ni at 2.32 to 2.43 Å and 1 Ge at 2.48 Å", "replaces_atom": 126, "counts_as_the_interface": true, "energy_eV": {"r2SCAN": 0.2}, "electron_barrier_shift_eV": {"r2SCAN": 0.01}}, {"relaxed_in": "r2SCAN", "place": "the third atomic layer of NiGe", "sort": "in place of Ge", "height_over_the_boundary_A": 1.2, "neighbours": "4 Ni at 2.44 to 2.47 Å", "replaces_atom": 147, "largest_move_of_another_atom_A": 0.7, "counts_as_the_interface": true, "energy_eV": {"r2SCAN": 0.09, "HSE06": 0.25}, "electron_barrier_shift_eV": {"r2SCAN": 0.0, "HSE06": -0.03}}, {"relaxed_in": "r2SCAN", "place": "the interior of NiGe", "sort": "in place of Ge", "height_over_the_boundary_A": 8.8, "neighbours": "6 Ni at 2.32 to 2.51 Å", "replaces_atom": 253, "counts_as_the_interface": false, "energy_eV": {"r2SCAN": 0.96, "HSE06": 1.19}}, {"relaxed_in": "r2SCAN", "place": "the interior of NiGe", "sort": "in place of Ge", "height_over_the_boundary_A": 8.8, "neighbours": "6 Ni at 2.31 to 2.50 Å", "replaces_atom": 189, "counts_as_the_interface": false, "energy_eV": {"r2SCAN": 1.0}}], "change_in_an_electrons_potential_energy": {"about": "In r²SCAN, with the dopant on that lowest site: the median over the other atoms in slices of 4 Å, against the deep atoms of Ge.", "height_over_the_boundary_A": [-29, -26, -21, -18, -14, -10, -6, -2, 2, 6, 10, 14, 17], "eV": [0.0, 0.0, 0.0, 0.0, -0.01, -0.02, -0.05, -0.08, 0.1, 0.11, 0.13, 0.13, 0.13]}, "structures": {"about": "Cartesian positions in Å, both relaxed in r²SCAN. The doped one has the lowest site at the interface, and began from PET-MAD's relaxed structure. Atoms count from 1.", "cell": [[4.013, 8.0261, 0.0], [-8.0261, 8.0261, 0.0], [0.0, 0.0, 61.3944]], "boundary_z": 37.74, "held_atoms": [1, 2, 8, 9, 15, 16, 22, 23, 29, 30, 36, 37, 43, 44, 45, 46, 47, 48, 49, 50, 51, 52, 53, 54, 198, 199, 200, 201, 214, 215, 216, 217, 230, 231, 232, 233, 246, 247, 248, 249, 262, 263, 264, 265], "clean": ["Ge -0.010 2.310 7.882", "Ge -2.016 13.998 9.213", "Ge -6.029 7.983 10.627", "Ge -0.009 12.046 12.042", "Ge -4.022 6.026 13.460", "Ge 1.998 10.033 14.879", "Ge -2.014 4.014 16.298", "Ge -0.009 6.323 7.883", "Ge -6.029 9.985 9.212", "Ge -6.029 11.995 10.627", "Ge -4.022 8.033 12.042", "Ge -4.022 10.040 13.460", "Ge -2.015 6.020 14.878", "Ge -2.014 8.026 16.297", "Ge -0.010 10.336 7.882", "Ge 1.997 5.971 9.213", "Ge 1.997 7.983 10.627", "Ge -4.022 12.046 12.042", "Ge -4.022 14.052 13.460", "Ge -2.015 10.033 14.879", "Ge -2.014 12.040 16.298", "Ge -4.023 6.323 7.883", "Ge 1.997 9.985 9.212", "Ge -2.016 3.969 10.627", "Ge 4.004 8.033 12.042", "Ge -0.009 2.014 13.460", "Ge -2.015 14.046 14.878", "Ge -6.028 8.026 16.297", "Ge -4.023 10.336 7.882", "Ge -2.016 5.972 9.213", "Ge -2.016 7.983 10.627", "Ge -0.009 4.020 12.042", "Ge -0.009 6.026 13.460", "Ge -6.028 10.033 14.879", "Ge 1.999 4.014 16.298", "Ge -4.023 14.349 7.883", "Ge -2.016 9.985 9.213", "Ge -2.016 11.995 10.627", "Ge -0.009 8.033 12.042", "Ge -0.009 10.040 13.460", "Ge 1.998 6.020 14.878", "Ge 1.999 8.026 16.297", "H -0.009 3.816 7.617", "H -0.009 1.657 6.500", "H -0.009 5.671 6.500", "H -0.009 7.829 7.618", "H -0.009 11.842 7.617", "H -0.010 9.683 6.500", "H -4.023 7.829 7.619", "H -4.023 5.671 6.500", "H -4.023 11.842 7.617", "H -4.022 9.683 6.500", "H -4.022 13.697 6.500", "H -4.022 15.855 7.619", "Ge 4.005 8.026 17.717", "Ge -0.008 2.006 19.136", "Ge -2.013 14.047 20.558", "Ge -6.026 8.028 21.979", "Ge -0.006 12.037 23.392", "Ge -4.023 6.017 24.809", "Ge 2.003 10.033 26.246", "Ge -2.017 4.018 27.666", "Ge 4.008 8.020 29.077", "Ge -0.008 4.014 17.718", "Ge -0.007 6.021 19.138", "Ge -6.027 10.032 20.555", "Ge 2.000 4.011 21.974", "Ge -4.019 8.030 23.399", "Ge -4.017 10.037 24.821", "Ge -2.018 6.011 26.226", "Ge -2.010 8.018 27.635", "Ge -0.011 4.024 29.090", "Ge -0.007 8.026 17.716", "Ge -0.007 10.032 19.135", "Ge 2.000 6.021 20.558", "Ge 2.001 8.027 21.979", "Ge -4.018 12.037 23.392", "Ge -4.019 14.041 24.811", "Ge -2.006 10.039 26.237", "Ge -2.008 12.048 27.661", "Ge -0.006 7.999 29.053", "Ge -0.008 12.040 17.718", "Ge -4.020 6.021 19.138", "Ge 1.999 10.032 20.556", "Ge -2.013 4.013 21.973", "Ge 4.007 8.028 23.401", "Ge -0.005 2.011 24.821", "Ge -2.014 14.047 26.232", "Ge -6.029 8.028 27.648", "Ge -0.009 12.045 29.094", "Ge -4.021 8.026 17.716", "Ge -4.020 10.032 19.136", "Ge -2.013 6.022 20.557", "Ge -2.012 8.028 21.979", "Ge -0.007 4.011 23.392", "Ge -0.006 6.014 24.814", "Ge -6.025 10.042 26.243", "Ge 2.004 4.020 27.674", "Ge -4.014 8.033 29.049", "Ge -4.021 12.040 17.718", "Ge -4.020 14.047 19.138", "Ge -2.013 10.031 20.554", "Ge -2.012 12.036 21.973", "Ge -0.005 8.026 23.400", "Ge -0.001 10.035 24.819", "Ge 2.002 6.010 26.231", "Ge 2.007 8.012 27.649", "Ge -4.007 12.050 29.091", "Ge -0.029 2.004 30.486", "Ge -5.980 6.053 31.944", "Ge -6.013 8.086 33.363", "Ge -0.015 12.008 34.835", "Ge -4.318 6.027 36.215", "Ge -1.775 1.861 37.879", "Ge -0.001 6.028 30.527", "Ge -6.032 10.030 31.873", "Ge -6.010 12.011 33.302", "Ge -4.066 8.114 34.875", "Ge -3.799 10.168 36.271", "Ge -2.203 6.168 37.468", "Ge -0.026 9.993 30.462", "Ge 2.022 6.033 31.941", "Ge 2.013 8.049 33.367", "Ge -3.920 12.004 34.624", "Ge -4.042 14.004 36.000", "Ge -1.210 8.295 38.191", "Ge -4.005 6.053 30.491", "Ge 1.957 10.012 31.889", "Ge -2.095 3.999 33.280", "Ge 0.011 0.078 34.796", "Ge 0.062 2.116 36.225", "Ge -2.339 13.780 37.760", "Ge -4.012 10.023 30.482", "Ge -2.023 6.055 31.944", "Ge -2.030 8.030 33.438", "Ge -0.078 3.945 34.606", "Ge -0.122 5.911 36.032", "Ge -5.926 10.801 37.437", "Ge -3.991 14.055 30.525", "Ge -2.008 9.978 31.908", "Ge -1.925 12.002 33.270", "Ge 0.029 8.058 34.825", "Ge 0.100 10.015 36.417", "Ge 1.967 5.280 37.155", "Ni 3.095 8.634 39.692", "Ni -2.247 2.904 40.124", "Ge -6.598 7.987 39.125", "Ge 0.147 2.423 40.828", "Ni -6.157 7.175 42.435", "Ni 0.615 1.540 43.161", "Ge 3.528 7.800 41.950", "Ge -1.731 2.178 43.676", "Ni -3.094 5.468 39.695", "Ni -4.514 8.011 40.343", "Ge -0.934 4.591 39.093", "Ge -2.271 7.292 40.908", "Ni -0.583 3.901 42.495", "Ni -1.793 6.332 43.163", "Ge -2.844 4.540 41.877", "Ge -4.094 7.042 43.650", "Ni -5.825 10.209 39.711", "Ni 1.047 4.676 40.367", "Ge -3.565 9.885 39.184", "Ge -4.652 12.094 40.720", "Ni -2.970 8.851 42.465", "Ni -4.157 11.220 43.079", "Ge -5.332 9.458 41.956", "Ge 1.522 3.786 43.652", "Ni -0.166 7.017 39.842", "Ni -1.299 9.533 40.287", "Ge 2.096 6.549 39.221", "Ge 0.980 8.781 40.874", "Ni 2.642 5.521 42.463", "Ni 1.432 7.948 43.144", "Ge 0.300 6.140 42.010", "Ge -0.908 8.626 43.668", "Ni -2.519 12.136 39.567", "Ni -3.809 14.332 40.331", "Ge -0.286 11.487 39.075", "Ge -5.300 5.755 40.758", "Ni 0.206 10.371 42.417", "Ni -0.932 12.802 43.074", "Ge -2.099 11.117 41.816", "Ge -3.275 13.448 43.619", "Ni -1.884 10.416 37.726", "Ni 3.061 8.699 45.282", "Ni -2.165 3.082 45.933", "Ge -6.627 8.052 44.729", "Ge 0.183 2.424 46.475", "Ni -6.181 7.171 48.081", "Ni 3.070 8.724 50.904", "Ni -2.142 3.105 51.550", "Ni 0.638 1.543 48.737", "Ge -6.627 8.059 50.345", "Ge 3.517 7.818 47.536", "Ge -1.704 2.207 49.292", "Ge 0.184 2.464 52.121", "Ni -6.194 7.193 53.686", "Ni 0.628 1.575 54.348", "Ge 3.508 7.854 53.140", "Ge -1.709 2.236 54.894", "Ni -3.357 5.512 45.270", "Ni -4.542 7.932 45.917", "Ge -1.025 4.827 44.752", "Ge -2.215 7.261 46.469", "Ni -0.576 3.951 48.074", "Ni -3.350 5.516 50.901", "Ni -4.549 7.921 51.549", "Ni -1.767 6.363 48.730", "Ge -1.012 4.848 50.339", "Ge -2.912 4.620 47.529", "Ge -4.103 7.032 49.290", "Ge -2.223 7.279 52.121", "Ni -0.576 3.983 53.686", "Ni -1.780 6.391 54.348", "Ge -2.913 4.644 53.140", "Ge -4.117 7.052 54.894", "Ni -5.758 10.323 45.279", "Ni 1.064 4.686 45.925", "Ge -3.416 9.699 44.712", "Ge -4.613 12.070 46.474", "Ni -2.968 8.778 48.080", "Ni -5.760 10.331 50.900", "Ni 1.063 4.710 51.545", "Ni -4.176 11.183 48.739", "Ge -3.416 9.666 50.344", "Ge -5.306 9.434 47.540", "Ge 1.505 3.814 49.286", "Ge -4.633 12.093 52.121", "Ni -2.984 8.799 53.686", "Ni -4.188 11.206 54.348", "Ge -5.321 9.460 53.140", "Ge 1.501 3.841 54.894", "Ni -0.138 7.110 45.266", "Ni -1.343 9.529 45.934", "Ge 2.203 6.430 44.733", "Ge 0.986 8.853 46.480", "Ni 2.644 5.560 48.079", "Ni -0.140 7.118 50.902", "Ni -1.339 9.524 51.554", "Ni 1.440 7.960 48.741", "Ge 2.201 6.451 50.345", "Ge 0.308 6.215 47.530", "Ge -0.897 8.635 49.294", "Ge 0.986 8.884 52.121", "Ni 2.635 5.588 53.686", "Ni 1.431 7.996 54.348", "Ge 0.297 6.249 53.140", "Ge -0.906 8.657 54.894", "Ni -2.541 11.950 45.259", "Ni -3.741 14.330 45.918", "Ge -0.218 11.276 44.697", "Ge -5.419 5.657 46.475", "Ni 0.235 10.379 48.083", "Ni -2.546 11.936 50.901", "Ni -3.749 14.340 51.548", "Ni -0.966 12.791 48.741", "Ge -0.207 11.271 50.343", "Ge -2.100 11.050 47.533", "Ge -3.305 13.451 49.292", "Ge -5.433 5.674 52.121", "Ni 0.227 10.404 53.686", "Ni -0.977 12.812 54.348", "Ge -2.110 11.065 53.140", "Ge -3.314 13.473 54.894"], "doped": ["Ge -0.010 2.310 7.854", "Ge -2.016 13.998 9.185", "Ge -6.029 7.983 10.599", "Ge -0.009 12.046 12.014", "Ge -4.023 6.027 13.431", "Ge 1.997 10.034 14.850", "Ge -2.016 4.015 16.269", "Ge -0.009 6.323 7.855", "Ge -6.029 9.985 9.184", "Ge -6.029 11.996 10.599", "Ge -4.022 8.034 12.014", "Ge -4.023 10.040 13.432", "Ge -2.016 6.020 14.849", "Ge -2.016 8.027 16.268", "Ge -0.010 10.336 7.854", "Ge 1.997 5.972 9.185", "Ge 1.997 7.983 10.599", "Ge -4.022 12.046 12.014", "Ge -4.023 14.053 13.431", "Ge -2.016 10.034 14.850", "Ge -2.016 12.041 16.270", "Ge -4.023 6.323 7.855", "Ge 1.997 9.985 9.184", "Ge -2.016 3.969 10.599", "Ge 4.004 8.034 12.014", "Ge -0.010 2.014 13.432", "Ge -2.016 14.046 14.850", "Ge -6.029 8.027 16.268", "Ge -4.023 10.336 7.854", "Ge -2.016 5.972 9.185", "Ge -2.016 7.983 10.599", "Ge -0.009 4.020 12.013", "Ge -0.009 6.027 13.431", "Ge -6.029 10.034 14.850", "Ge 1.997 4.015 16.270", "Ge -4.023 14.349 7.855", "Ge -2.016 9.985 9.184", "Ge -2.016 11.995 10.599", "Ge -0.009 8.034 12.014", "Ge -0.009 10.040 13.432", "Ge 1.997 6.020 14.850", "Ge 1.997 8.027 16.268", "H -0.009 3.816 7.589", "H -0.009 1.657 6.472", "H -0.009 5.671 6.472", "H -0.009 7.829 7.590", "H -0.009 11.842 7.589", "H -0.010 9.683 6.472", "H -4.023 7.829 7.591", "H -4.023 5.671 6.472", "H -4.023 11.842 7.589", "H -4.022 9.683 6.472", "H -4.022 13.697 6.472", "H -4.022 15.855 7.591", "Ge 4.004 8.027 17.687", "Ge -0.010 2.007 19.106", "Ge -2.016 14.048 20.529", "Ge -6.030 8.030 21.949", "Ge -0.009 12.039 23.361", "Ge -4.027 6.019 24.778", "Ge 2.000 10.036 26.216", "Ge -2.022 4.021 27.636", "Ge 4.004 8.021 29.040", "Ge -0.010 4.015 17.689", "Ge -0.009 6.022 19.108", "Ge -6.030 10.033 20.525", "Ge 1.997 4.013 21.944", "Ge -4.023 8.032 23.369", "Ge -4.022 10.039 24.790", "Ge -2.022 6.013 26.195", "Ge -2.016 8.020 27.604", "Ge -0.017 4.030 29.062", "Ge -0.009 8.027 17.687", "Ge -0.009 10.033 19.106", "Ge 1.997 6.022 20.528", "Ge 1.997 8.029 21.949", "Ge -4.022 12.039 23.361", "Ge -4.023 14.043 24.781", "Ge -2.011 10.041 26.207", "Ge -2.013 12.049 27.630", "Ge -0.012 8.003 29.020", "Ge -0.009 12.041 17.689", "Ge -4.023 6.022 19.108", "Ge 1.996 10.033 20.526", "Ge -2.016 4.014 21.943", "Ge 4.004 8.030 23.370", "Ge -0.009 2.013 24.790", "Ge -2.018 14.047 26.200", "Ge -6.033 8.029 27.615", "Ge -0.014 12.045 29.064", "Ge -4.023 8.027 17.687", "Ge -4.023 10.033 19.106", "Ge -2.016 6.023 20.528", "Ge -2.016 8.030 21.949", "Ge -0.010 4.013 23.362", "Ge -0.011 6.016 24.783", "Ge -6.029 10.044 26.212", "Ge 1.997 4.023 27.643", "Ge -4.020 8.032 29.017", "Ge -4.022 12.041 17.689", "Ge -4.022 14.048 19.109", "Ge -2.016 10.032 20.525", "Ge -2.016 12.038 21.943", "Ge -0.009 8.028 23.371", "Ge -0.005 10.038 24.789", "Ge 1.998 6.012 26.199", "Ge 2.001 8.013 27.616", "Ge -4.013 12.052 29.059", "Ge -0.038 2.004 30.448", "Ge -5.986 6.051 31.913", "Ge -6.012 8.089 33.323", "Ge -0.014 11.996 34.809", "Ge -4.329 6.006 36.193", "Ge -1.792 1.838 37.925", "Ge -0.010 6.037 30.498", "Ge -6.043 10.031 31.831", "Ge -6.013 12.016 33.251", "Ge -4.088 8.095 34.854", "Ge -3.675 10.174 36.219", "Ge -2.260 6.203 37.492", "Ge -0.031 9.993 30.432", "Ge 2.018 6.045 31.906", "Ge 2.002 8.055 33.348", "Ge -3.937 11.997 34.571", "Ge -4.004 13.978 35.972", "Ge -1.148 8.271 38.202", "Ge -4.011 6.052 30.462", "Ge 1.955 10.013 31.857", "Ge -2.108 3.997 33.248", "Ge 0.021 0.061 34.763", "Ge -0.058 2.143 36.169", "Ge -2.327 13.750 37.757", "Ge -4.018 10.024 30.447", "Ge -2.031 6.060 31.917", "Ge -2.040 8.039 33.413", "Ge -0.073 3.982 34.557", "Ge -0.210 5.914 36.019", "Se -5.951 10.875 37.345", "Ge -3.995 14.059 30.491", "Ge -2.017 9.981 31.873", "Ge -1.925 11.999 33.239", "Ge 0.017 8.066 34.806", "Ge 0.091 10.012 36.406", "Ge 1.934 5.479 37.113", "Ni 3.125 8.602 39.693", "Ni -2.257 2.904 40.119", "Ge -6.607 7.924 39.140", "Ge 0.158 2.413 40.821", "Ni -6.147 7.175 42.430", "Ni 0.630 1.545 43.147", "Ge 3.532 7.803 41.974", "Ge -1.719 2.187 43.680", "Ni -3.095 5.469 39.703", "Ni -4.526 7.983 40.342", "Ge -0.923 4.621 39.135", "Ge -2.253 7.285 40.906", "Ni -0.571 3.899 42.494", "Ni -1.794 6.341 43.174", "Ge -2.833 4.539 41.885", "Ge -4.091 7.044 43.650", "Ni -5.808 10.211 39.636", "Ni 1.038 4.667 40.435", "Ge -3.473 9.814 39.293", "Ge -4.662 12.085 40.728", "Ni -2.970 8.854 42.443", "Ni -4.157 11.213 43.058", "Ge -5.340 9.466 41.916", "Ge 1.527 3.784 43.663", "Ni -0.129 7.012 39.871", "Ni -1.248 9.543 40.283", "Ge 2.125 6.481 39.309", "Ge 1.017 8.778 40.904", "Ni 2.652 5.511 42.494", "Ni 1.440 7.957 43.166", "Ge 0.301 6.153 42.049", "Ge -0.910 8.636 43.669", "Ni -2.542 12.123 39.569", "Ni -3.787 14.313 40.390", "Ge -0.294 11.513 39.069", "Ge -5.299 5.732 40.765", "Ni 0.217 10.378 42.422", "Ni -0.929 12.806 43.075", "Ge -2.085 11.112 41.819", "Ge -3.268 13.448 43.623", "Ni -1.883 10.398 37.738", "Ni 3.070 8.704 45.283", "Ni -2.162 3.083 45.935", "Ge -6.622 8.055 44.726", "Ge 0.190 2.424 46.483", "Ni -6.176 7.171 48.083", "Ni 3.073 8.724 50.903", "Ni -2.141 3.105 51.550", "Ni 0.643 1.546 48.742", "Ge -6.624 8.060 50.348", "Ge 3.524 7.821 47.540", "Ge -1.702 2.209 49.294", "Ge 0.185 2.464 52.122", "Ni -6.194 7.193 53.686", "Ni 0.628 1.575 54.348", "Ge 3.508 7.854 53.140", "Ge -1.709 2.236 54.894", "Ni -3.353 5.516 45.270", "Ni -4.538 7.934 45.913", "Ge -1.021 4.830 44.757", "Ge -2.212 7.264 46.471", "Ni -0.575 3.952 48.076", "Ni -3.348 5.517 50.902", "Ni -4.549 7.922 51.550", "Ni -1.767 6.365 48.734", "Ge -1.011 4.848 50.342", "Ge -2.910 4.622 47.532", "Ge -4.100 7.034 49.292", "Ge -2.222 7.279 52.122", "Ni -0.576 3.983 53.686", "Ni -1.780 6.391 54.348", "Ge -2.913 4.644 53.140", "Ge -4.117 7.052 54.894", "Ni -5.751 10.319 45.283", "Ni 1.064 4.687 45.936", "Ge -3.416 9.701 44.703", "Ge -4.609 12.069 46.478", "Ni -2.964 8.781 48.081", "Ni -5.757 10.332 50.900", "Ni 1.065 4.712 51.544", "Ni -4.172 11.186 48.741", "Ge -3.414 9.666 50.346", "Ge -5.302 9.435 47.542", "Ge 1.508 3.815 49.287", "Ge -4.630 12.094 52.122", "Ni -2.984 8.799 53.686", "Ni -4.188 11.206 54.348", "Ge -5.321 9.460 53.140", "Ge 1.501 3.841 54.894", "Ni -0.134 7.117 45.268", "Ni -1.345 9.533 45.928", "Ge 2.209 6.429 44.751", "Ge 0.990 8.855 46.481", "Ni 2.648 5.561 48.079", "Ni -0.137 7.119 50.902", "Ni -1.337 9.525 51.552", "Ni 1.444 7.963 48.742", "Ge 2.203 6.452 50.348", "Ge 0.308 6.218 47.535", "Ge -0.894 8.636 49.296", "Ge 0.988 8.884 52.123", "Ni 2.635 5.588 53.686", "Ni 1.431 7.996 54.348", "Ge 0.297 6.249 53.140", "Ge -0.906 8.657 54.894", "Ni -2.536 11.947 45.259", "Ni -3.730 14.335 45.923", "Ge -0.212 11.279 44.700", "Ge -5.414 5.658 46.478", "Ni 0.237 10.381 48.080", "Ni -2.544 11.936 50.900", "Ni -3.748 14.342 51.548", "Ni -0.964 12.791 48.743", "Ge -0.204 11.270 50.345", "Ge -2.098 11.051 47.535", "Ge -3.302 13.453 49.293", "Ge -5.432 5.673 52.122", "Ni 0.227 10.404 53.686", "Ni -0.977 12.812 54.348", "Ge -2.110 11.065 53.140", "Ge -3.314 13.473 54.894"]}, "notes_on_the_results": {"warnings": ["In r²SCAN a site in the third atomic layer of NiGe is only 0.09 eV over the interface's lowest and gives a shift of +0.00 eV, so the shift hangs on which is taken.", "In r²SCAN the Fermi level of the clean cell lies at or past a band edge of Ge. Carriers then limit the shift, which depends on the method's gap and the slab's thickness.", "In HSE06 the Fermi level of the clean cell lies at or past a band edge of Ge. Carriers then limit the shift, which depends on the method's gap and the slab's thickness.", "In r²SCAN a site about halfway to the interior of Ge differs from the like site there by −0.26 eV, so that reference depends on its depth or its neighbours."]}, "run_times": ["r²SCAN relaxation in our DFT code, 33 runs (265 to 266 atoms): 694 to 1,770 s each on 32 vCPUs (AMD EPYC).", "search of the dopant's sites with the learned potential PET-MAD (265 atoms): 2,152 s on 16 vCPUs (AMD EPYC).", "r²SCAN single point in our DFT code, 14 runs (2 to 265 atoms): 5 to 1,116 s each on 16 vCPUs (AMD EPYC, Intel Xeon).", "r²SCAN single point in our DFT code, 11 runs (265 atoms): 443 to 1,056 s each on 32 vCPUs (AMD EPYC).", "run in our DFT code that needed a larger machine, 2 runs (265 atoms): 1,050 to 1,237 s each on 32 vCPUs (AMD EPYC).", "r²SCAN single point in our DFT code, 2 runs (265 atoms): 1,024 to 2,344 s each on 60 vCPUs (Intel Xeon).", "HSE06 single point in our DFT code, 12 runs (265 atoms): 678 to 1,774 s each on 60 vCPUs (AMD EPYC, Intel Xeon).", "r²SCAN band edges of a bulk crystal in our DFT code, 2 runs (2 atoms): 6 to 7 s each on 16 vCPUs (AMD EPYC).", "HSE06 band edges of a bulk crystal in our DFT code (2 atoms): 9 s on 16 vCPUs (AMD EPYC)."]}